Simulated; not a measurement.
{"formula": "NaRu(CO3)2", "space_group": "R-3", "property": "refractive index and optical absorption", "method": {"name": "r²SCAN by independent particles, moved to HSE06's gap, without excitons, local fields, phonons or spin–orbit coupling", "program": "dft", "known_error": "We have no test on magnets, and in our tests on 54 other crystals with direct gaps over 1.2 eV, it missed the refractive index measured below the gap by 3% on average."}, "notes": ["The onsets share the error of HSE06's gap. In our one test on a magnet of a 4d or 5d metal HSE06's gap was about 2 eV wider than the measured one, and in 44 magnetic insulators of 3d metals it missed by 0.7 eV on average.", "The remaining notes are on the crystal's structure and ground state.", "r²SCAN can choose the wrong magnetic order, or give one to a crystal that really has none."], "caution": "Some of these results are doubtful; see the notes after them.", "values": {"refractive_index_at_long_wavelengths": 1.92, "electronic_permittivity": 3.68, "refractive_index_at_589_nm": 2.01, "refractive_index_at_589_nm_by_polarisation": {"across c": 2.15, "along c": 1.69}, "birefringence_at_long_wavelengths": 0.372, "birefringence_at_589_nm": 0.48, "abbe_number": null, "onset_of_direct_absorption_at_1_per_μm_eV": 2.56, "onset_above_band_gap_eV": 0.09, "onset_of_direct_absorption_at_10_per_μm_eV": 2.67, "direct_absorption_at_589_nm_per_μm": 0, "efficiency_of_an_ideal_solar_cell_0.5_μm_thick_by_direct_absorption_percent": 8.9}, "structure": {"cell": {"a": 4.751, "c": 15.96}, "sites": [["Na", "3a", 0, 0, 0], ["Ru", "3b", 0, 0, 0.5], ["C", "6c", 0, 0, 0.2379], ["O", "18f", 0.0157, 0.2781, 0.2391]], "relaxed_in": "r²SCAN", "starting_structure": "a calculated one from the Alexandria database"}, "ground_state": {"method": "r²SCAN", "program": "dft", "energy_above_hull_meV_per_atom": 1, "magnetic_order": "antiferromagnetic"}, "notes_on_the_results": {"notes": ["Every transition is moved up by 1.73 eV, which makes the least direct gap 2.55 eV, as in HSE06. The band gap in HSE06 is 2.47 eV, and without phonons nothing is absorbed between the two.", "The transition across r²SCAN's least direct gap is forbidden or nearly so: its Kane energy 2|p|²/m is under 0.01 eV. No transition at that point up to 3.0 eV higher has a mean Kane energy of 1 eV.", "Some polarisation reaches 1 per μm at 2.55 eV, but from 3.32 to 3.65 eV none does, and only at 5.04 eV do they all. By axis, it is first reached at 2.56 eV across c and 5.04 eV along c. In between, the strongest absorption falls back to 0.00 per μm, at 3.46 eV.", "Up to 10 eV, the mean ε₂, smoothed by 0.1 eV, has 8 peaks, of which the lowest in energy and the most prominent are 0.87 at 2.7 eV, 2.2 at 4.7 eV, 4.9 at 7.4 eV and 3.7 at 8.4 eV.", "The mean index rises by 0.2126 from 656 to 486 nm, for an Abbe number of 4.7, which doesn't count, since the crystal absorbs at or near those wavelengths.", "Sunlight (AM1.5G) offers 6.6 mA/cm² above the band gap of 2.47 eV, of which a film 500 nm thick on a mirror, with no reflection at its front, absorbs 4.5 by direct transitions. With only the radiative loss of a perfect absorber with that gap, a film's efficiency would be 8.9%. That is as uncertain as the absorption near the edge.", "The shift exceeds the gap that it corrects, so the strength of the absorption near the edge is uncertain. Where that absorption is strong, the index is uncertain too, even at long wavelengths. In a magnet one shift for all transitions is crude, and those within an ion's own shell, which colour many such crystals, are missing.", "The order of its spins splits polarisations that the given structure makes alike, so the spread of the onsets is unsure, and the birefringence may owe something to that order.", "A weaker band lies below the main absorption, and the onset at 1 per μm may be either's.", "The remaining notes are on the crystal's structure and ground state.", "Without a U, the gap in r²SCAN of a compound with moments on an open d shell can be several times too narrow.", "The ground state leaves out spin–orbit coupling, which is strong on Ru, and can change or remove the moments, and with them the order and any gap."]}, "run_times": {"this_property": ["HSE06 single point with band energies (20 atoms, 45 k-points, bands at 8 k-points, spin-polarised): 35 s on 16 vCPUs (AMD EPYC).", "r²SCAN single point with independent-particle optics (20 atoms, 216 k-points, 130 bands, k·p interpolation between the k-points, spin-polarised): 33 s on 16 vCPUs (AMD EPYC).", "r²SCAN single point with independent-particle optics (20 atoms, 216 k-points, 1 k-point for the optics, 35 empty bands, spin-polarised): 36 s on 16 vCPUs (AMD EPYC).", "Together these used 28 vCPU-minutes."]}}